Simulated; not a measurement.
{"step": "SiCl2N(CH3)2* → N(CH3)2* + SiCl2*", "face": "δ-Ni₂Si(100)", "about": "Part of a network of reactions for the thermal atomic layer deposition of Ni2Si on itself. The slab was cut from the crystal at rev-vdW-DF2's lattice (a = 5.016, b = 3.715, c = 7.040 Å), and is 6.9 Å thick, with its lowest 44% of atoms held and Ni outermost. In rev-vdW-DF2 it had the lowest surface energy, by only 1 to 3%, of 57 endings of 9 low-index faces that aren't polar, each in its smallest cell, at chemical potentials midway between those of the film's equilibria with its two neighbouring solids. In rev-vdW-DF2's tests of this slab with Cl, CO and an adatom, a finer k-mesh than the energies' moved an energy of adsorption by up to 0.007 eV (0.5%), a wider cell (where the site was the same) by 0.009 eV (0.7%), and more held layers by 0.07 eV (5.0%), where the percentages are of those energies' mean size. The film is taken to be this form of the crystal, though it may grow in another, or be amorphous.", "method": "Plane-wave PAW DFT in our DFT code. rev-vdW-DF2 made the structures and vibrations, from starts that learned potentials proposed, and r²SCAN+rVV10, optB88-vdW and RPBE are single points on those structures. optB88-vdW is close kin to rev-vdW-DF2, so their agreement shows little, and RPBE has no dispersion, so it binds large fragments too weakly. A star marks what is adsorbed. Each fragment is alone in its cell on a clean face, where a film that grows is crowded and rough. Energies are electronic, with no zero-point energy unless they say so. The slab is Ni48Si24, with its lowest 32 atoms held, in a cell of 1.05 nm² by 25 Å, with a dipole correction. Its k-mesh is 2×2 shifted for structures and 3×3 for energies, which are extrapolated from a Gaussian smearing of 0.2 eV. Each energy had a search for lower electronic states. rev-vdW-DF2's also tested for a magnet, and the other methods have spin only where it found one. Wavenumbers are with the slab held still, so by the reduced mass the stretch of a bond to one of its atoms is too low, by up to about half where that atom is much the lighter. Reactants and products are each at their lowest found, and apart, from runs that aren't among those timed here. Atoms count as bonded within 1.22 times the sum of their covalent radii plus 0.1 Å, and hollows of different stacking aren't told apart.", "search": "The learned potential PET-MAD began 18 scans and 40 guesses with the bonds half made, and refined the lowest, which it also tried at 24 other places. Another learned potential climbed from 32 copies of the lowest tops. DFT tried 3 of the lowest paths, and a lower one may exist. Moves between sites and conformers are taken to be faster than the step. One calculator jumped between all these structures, which is the likely cause of any warning on its trajectory's energy.", "known_errors": ["Against 15 barriers of small molecules on Ru, Rh, Ir and NiAl, derived from measurements (three are those of functionals that match molecular beams, one of them RPBE), the mean absolute error was 0.41 eV (46% of the mean size) in rev-vdW-DF2, 0.50 (55%) in r²SCAN+rVV10, 0.35 (39%) in optB88-vdW and 0.16 (18%) in RPBE. On average rev-vdW-DF2 put the 7 from the gas 0.56 eV (77%) too low, the 5 splittings on the surface 0.29 eV (31%) too low and the 3 recombinations 0.28 eV (22%) too high. In rev-vdW-DF2, 29 differences between them of over 0.2 eV (0.87 on average) were 58% off, and 86% had the right sign. So rev-vdW-DF2 missed our pass mark (0.2 eV and 25%, with differences under 50% off and 85% right in sign). RPBE met it. Trends between faces are barely tested. No measured case had a halogen, a precursor or a large ligand, or was on Mo or a silicide.", "A random 162 steps were searched again on PET-MAD alone, about three times as hard and from another seed. In rev-vdW-DF2 its top was over 0.1 eV lower (about 14% of a typical barrier) in 24, and that much higher in 11. Only 10 of the lower ones were converged saddles that lead to the products, and those were at most 0.5 eV lower.", "As a test of the program alone, VASP made r²SCAN+rVV10 single points on the same structures for 1099 steps of smaller fragments without spin. Its barriers differed from our DFT code's by a mean 0.004 eV (0.6% of their mean size), and by at most 0.03."], "outcome": "The top is a saddle that was converged on DFT's forces, with a negative curvature along its mode. DFT relaxations from its two sides gave the structures before and after it. Those could stop at 0.05 eV/Å, so either may be a shelf and no true minimum.", "top_above_the_reactants_eV": {"rev-vdW-DF2": 1.14, "r²SCAN+rVV10": 1.14, "optB88-vdW": 1.3, "RPBE": 1.3, "range": "0.16 eV, 13% of their mean size (0.16 eV without RPBE)"}, "reaction_energy_eV": {"rev-vdW-DF2": 0.31, "r²SCAN+rVV10": 0.28, "optB88-vdW": 0.43, "RPBE": 0.5, "range": "0.22 eV, 58% of their mean size (0.15 eV without RPBE)", "signs": "agree"}, "rates": {"about": "By transition-state theory, at kT/h over the highest in free energy of the top and the two sides, with no tunnelling, diffusion or count of equivalent paths. Where two fragments meet, a constant is per site, and is to be multiplied by both coverages. The adsorbate's atoms vibrate harmonically on a rigid slab, with imaginary modes and those under 50 cm⁻¹ raised to that, which understates the entropy of what is loosely bound.", "°C": [200, 300, 400], "forward": {"rev-vdW-DF2_zero_point_change_to_the_top_eV": -0.13, "rev-vdW-DF2_prefactor_over_the_top_at_300_°C_per_s": "1.2e+13", "log10_rate_constant_per_s": {"rev-vdW-DF2": [2.2, 4.2, 5.6], "r²SCAN+rVV10": [2.3, 4.3, 5.6], "optB88-vdW": [0.6, 2.8, 4.4], "RPBE": [0.6, 2.8, 4.4], "range": [1.7, 1.5, 1.2], "range_without_RPBE": [1.7, 1.5, 1.2]}}, "backward": {"rev-vdW-DF2_zero_point_change_to_the_top_eV": -0.1, "rev-vdW-DF2_prefactor_over_the_top_at_300_°C_per_s": "1.3e+13", "log10_rate_constant_per_s": {"rev-vdW-DF2": [5.3, 6.7, 7.7], "r²SCAN+rVV10": [5.0, 6.4, 7.5], "optB88-vdW": [5.0, 6.4, 7.4], "RPBE": [5.6, 7.0, 7.9], "range": [0.6, 0.6, 0.5], "range_without_RPBE": [0.3, 0.3, 0.3]}}}, "in_rev-vdW-DF2": {"apart": {"SiCl2N(CH3)2*": "N to 1 Ni; Si to 2 Ni", "N(CH3)2*": "N to 1 Ni and 1 Si", "SiCl2*": "Si to 3 Ni; Cl to 1 Ni"}, "along_the_path": {"before": {"eV_against_the_top_on_the_structures_mesh": -1.11, "parting_N5–Si10_Å": 1.81, "bonded": "N to 1 Ni; Si to 3 Ni; Cl to 1 Ni"}, "top": {"eV_against_the_top_on_the_structures_mesh": 0.0, "parting_N5–Si10_Å": 3.15, "bonded": "N to 1 Ni; Si to 3 Ni and 1 Si; Cl to 1 Ni"}, "after": {"eV_against_the_top_on_the_structures_mesh": -0.72, "parting_N5–Si10_Å": 3.41, "bonded": "N to 1 Ni and 1 Si; Si to 3 Ni and 1 Si; Cl to 1 Ni"}}, "at_the_top": {"bonds_to_the_slab_Å": {"N5–Ni(s)": [1.89], "Si10–Ni(s)": [2.19, 2.27, 2.43], "Si10–Si(s)": [2.92], "Cl11–Ni(s)": [2.37]}, "own_bonds_Å": {"C1–N5": 1.45, "N5–C6": 1.42, "C6–H8": 1.17, "Si10–Cl11": 2.21, "Si10–Cl12": 2.08}, "bader_charge_e": -0.14, "bader_charges_e": {"C1": 0.34, "N5": -1.0, "C6": 0.37, "Si10": 1.48, "Cl11": -0.64, "Cl12": -0.73}, "work_function_eV": {"clean": 4.95, "with_it": 4.64}, "d_band_centre_of_the_bonded_atoms_when_clean_eV": -1.52, "largest_move_of_a_slab_atom_Å": 0.37, "wavenumbers_cm-1": "157i 53 72 81 88 92 134 145 147 214 228 240 259 270 338 389 496 510 896 995 1030 1063 1142 1194 1303 1344 1387 1412 1416 1428 2124 2864 2906 2930 2994 3018", "structure_Å": "C1 0.00 0.00 2.48; H2 -0.44 0.03 3.49; H3 -0.18 0.97 1.99; H4 1.10 -0.12 2.59; N5 -0.57 -1.08 1.69; C6 -0.35 -2.38 2.21; H7 -0.07 -2.37 3.28; H8 0.56 -2.90 1.69; H9 -1.20 -3.06 2.05; Si10 -3.53 -0.18 1.12; Cl11 -3.47 1.66 2.32; Cl12 -4.52 -1.45 2.44; Ni(s) -1.66 -0.82 0.16; Ni(s) -3.59 -0.30 -1.31; Si(s) -5.83 0.12 -0.66; Ni(s) -4.27 1.70 0.09"}}, "run_times": ["a search for a fragment's poses with the learned potential PET-MAD (84 atoms): 576 s on 16 vCPUs (Intel Xeon).", "a search for a step's saddles with the learned potential PET-MAD (84 atoms): 1,141 s on 16 vCPUs (Intel Xeon).", "rev-vdW-DF2 search for a saddle and its ends in our DFT code, with the learned potential PET-MAD choosing the steps, 2 runs (84 atoms): 1,156 to 4,466 s each on 16 vCPUs (Intel Xeon).", "rev-vdW-DF2 relaxation of a slab in our DFT code (72 atoms): 23 s on 16 vCPUs (AMD EPYC).", "rev-vdW-DF2 single point on a slab in our DFT code, with a search for lower electronic states, 3 runs (72 to 84 atoms): 17 to 548 s each on 16 vCPUs (AMD EPYC, Intel Xeon).", "r²SCAN+rVV10 single point on a slab in our DFT code, with a search for lower electronic states, 2 runs (72 to 84 atoms): 100 to 323 s each on 16 vCPUs (AMD EPYC, Intel Xeon).", "optB88-vdW single point on a slab in our DFT code, with a search for lower electronic states, 2 runs (72 to 84 atoms): 37 to 61 s each on 16 vCPUs (AMD EPYC).", "RPBE single point on a slab in our DFT code, with a search for lower electronic states, 2 runs (72 to 84 atoms): 30 to 42 s each on 16 vCPUs (AMD EPYC).", "searches for saddles and their ends with a learned potential, and not DFT (84 atoms): 27 s on one shared H100.", "rev-vdW-DF2 force constants of an adsorbate by finite differences in our DFT code, 2 runs (84 atoms): 601 to 1,400 s each on 16 vCPUs (AMD EPYC, Intel Xeon)."]}